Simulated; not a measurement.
{"formula": "W2MoTe2Se4", "space_group": "P-6m2", "property": "piezoelectric response", "method": {"name": "r²SCAN+rVV10, from the Berry phases and stresses of strained cells, the Born charges and the vibrations at Γ, at 0 K, with the response to a field in r²SCAN", "program": "dft", "known_error": "In our tests of r²SCAN on three crystals like wurtzite, d₃₃ was 2 to 20% from the measured one, and a soft crystal's coefficients, or those whose electrons' and atoms' parts largely cancel, can be much further off."}, "notes": ["The coefficients are the independent ones of one domain, in Voigt's notation, with x along a and y in the plane of a and b. e is for a held strain, and d for a free crystal. Both change sign in the inverted crystal.", "The values leave out spin–orbit coupling.", "The remaining notes are on the crystal's structure and ground state.", "Without spin–orbit coupling, a narrow gap in r²SCAN+rVV10 of a compound of Sb, Te, Hg or Tl can be too wide as well as too narrow."], "caution": "Some of these results are doubtful; see the notes after them.", "structure": {"cell": {"a": 3.372, "c": 20.915}, "sites": [["W", "2g", 0, 0, 0.3295], ["Mo", "1c", "1/3", "2/3", 0], ["Te", "2g", 0, 0, 0.089], ["Se", "2h", "1/3", "2/3", 0.251], ["Se", "2h", "1/3", "2/3", 0.4079]], "relaxed_in": "r²SCAN+rVV10", "starting_structure": "a calculated one from the Alexandria database"}, "values": {"largest_longitudinal_e_C_per_m2": null, "largest_longitudinal_d_pC_per_N": null, "largest_shear_d_pC_per_N": null, "size_of_hydrostatic_d_pC_per_N": null, "largest_longitudinal_g_mV_m_per_N": null, "largest_thickness_coupling_k2_percent": null, "largest_shear_thickness_coupling_k2_percent": null, "largest_clamped_film_e31f_C_per_m2": null, "largest_harvesting_figure_GPa": null, "e_C_per_m2": null, "d_pC_per_N": null}, "ground_state": {"method": "r²SCAN+rVV10", "program": "dft", "energy_above_hull_meV_per_atom": 40, "magnetic_order": "none"}, "notes_on_the_results": {"notes": ["No reliable coefficients were found. With the atoms free, the lowest eigenvalue of the elastic constants, which counts a shear's constant twice, is −172.4 GPa, and still −11.1 GPa with the vibrations and strains stiffened by their likely error, so in this method the structure is mechanically unstable. The lowest eigenvalue belongs to the strain ε₄, with x along a and y in the plane of a and b. What the strained cells gave in r²SCAN+rVV10 follows. Those numbers are for a cell that is held in this shape, and don't count as results. Elastic constants, with the atoms free and no field: C₁₁ = 172, C₁₂ = 36.5, C₁₃ = 8.7, C₃₃ = 41.5 and C₄₄ = −86.2 GPa. Piezoelectric stress coefficient, with x along a and y in the plane of a and b: e₂₂ = −0.01 C/m².", "The lowest vibration at Γ, at 6 cm⁻¹, is too near zero to tell whether the crystal would distort."]}, "run_times": {"this_property": ["r²SCAN+rVV10 finite-difference Γ-point phonons with their ground state (9 atoms, 162 k-points): 1.7 min on 16 vCPUs (Intel Xeon).", "r²SCAN DFPT permittivity and Born charges with their ground state (9 atoms, 162 k-points, further k-points of its own for the field's response): 19 s on 16 vCPUs (AMD EPYC).", "r²SCAN+rVV10 single point with Berry-phase polarisation, 3 runs (9 atoms, 588 k-points): 68 s each on 4 vCPUs (Intel Xeon), summing to 3.4 min.", "r²SCAN+rVV10 single point with Berry-phase polarisation, 2 runs (9 atoms, 588 k-points): 32 s each on 16 vCPUs (Intel Xeon).", "Together these used 63 vCPU-minutes."]}}